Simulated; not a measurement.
{"formula": "SrIrTeO6", "space_group": "P312", "property": "altermagnetism and spin splitting", "method": {"name": "r²SCAN", "program": "dft", "known_error": "Its classing of a given order agreed with a second analysis for all 137 antiferromagnets in our tests, so it is as sure as the calculated order and structure."}, "notes": ["These values belong to the calculated collinear order, which may well not be the real one, and another order would have others.", "The values leave out spin–orbit coupling.", "The remaining notes are on the crystal's structure and ground state.", "The magnetic orders were compared without spin–orbit coupling, which is strong on Ir, and can change which is lowest.", "r²SCAN can choose the wrong magnetic order, or give one to a crystal that really has none."], "caution": "The crystal's structure or ground state is in some doubt; see the notes after the results.", "values": {"is_altermagnet": false, "largest_spin_moment_within_a_sphere_μB": 0.46}, "structure": {"cell": {"a": 5.256, "c": 5.368}, "sites": [["Sr", "1a", 0, 0, 0], ["Ir", "1d", "1/3", "2/3", 0.5], ["Te", "1f", "2/3", "1/3", 0.5], ["O", "6l", 0.3753, 0.0071, 0.7008]], "relaxed_in": "r²SCAN", "starting_structure": "a calculated one, made by putting other elements into a structure from the Materials Project or the Crystallography Open Database and relaxing it with the learned potential PET-OMat"}, "ground_state": {"method": "r²SCAN", "program": "dft", "energy_above_hull_meV_per_atom": 28, "magnetic_order": "antiferromagnetic", "kind_of_order_is_decided_in_this_method": false}, "notes_on_the_results": {"notes": ["In the calculated order, spins are parallel out to 5.26 Å, and opposed in all of the Ir–Ir pairs at 5.37 Å and in all at 7.51 Å. The real crystal's pattern can be another.", "It isn't an altermagnet, since a translation takes one spin's atoms to the other's, which makes the two spins' bands the same at every k-point. None of the orders that were searched is one.", "The remaining notes are on the crystal's structure and ground state.", "The magnetic order is undecided, since the lowest states are too close to rank with confidence.", "A distortion to a lower symmetry strains the crystal by up to 1.5% and shifts atoms by up to 0.05 Å, which is averaged out in the structure that is given.", "Without a U, the gap in r²SCAN of a compound with moments on an open d shell can be several times too narrow."]}}